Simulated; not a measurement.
{"series": "Ions by the loss of CF3 from Al(CF3)ₙ, in the gas", "what_changes": "the number of CF3 ligands, n", "about": "These values are gathered from the members' own records, and the series may have further members that aren't given here. A pair of members is compared in the methods that have both. The methods disagree on it if two put it in opposite orders, each by more than any stated margin, and it's otherwise too close to tell if one is within that margin. Signs are counted likewise. A percentage is null where the mean size is within the margin. Agreement between methods doesn't show that they're right.", "quantities": [{"quantity": "the threshold at 0 K of dissociative attachment, with the electron on what is lost, in eV", "methods_and_checks": ["A threshold is the least energy that an electron has to bring for the parts at rest, with no barrier or resonance calculated, and a negative one means that the step gives out energy. Single points in PySCF, in a triple-zeta basis with diffuse functions (quadruple zeta for CCSD(T)), on ωB97X-D3(BJ) structures, with a shared spin–orbit shift and, unless the value is vertical, zero-point energy. A member may never have been made. Each ion has the lowest form that any start reached. Other isomers weren't searched for, and may lie lower. Thresholds of attachment aren't checked against measurements."], "members": [{"member": "e⁻ + Al(CF3) → Al + CF3⁻", "ωB97M-V": 1.37, "PBE0-D3(BJ)": 1.35, "r²SCAN-D4": 1.27, "B2GP-PLYP-D3(BJ)": 1.35, "CCSD(T)": 1.33}, {"member": "e⁻ + Al(CF3)2 → Al(CF3) + CF3⁻", "ωB97M-V": -0.31, "PBE0-D3(BJ)": 0.14, "r²SCAN-D4": 0.25, "B2GP-PLYP-D3(BJ)": -0.08, "CCSD(T)": -0.21}, {"member": "e⁻ + Al(CF3)3 → Al(CF3)2 + CF3⁻", "ωB97M-V": 1.47, "PBE0-D3(BJ)": 1.47, "r²SCAN-D4": 1.39, "B2GP-PLYP-D3(BJ)": 1.46}], "agreement": {"margin": 0.05, "all methods": {"on_each_member's_sign": {"agree": 2, "disagree": 1}, "on_each_pair's_order": {"agree": 3, "disagree": 0}}, "PBE0-D3(BJ) against ωB97M-V": {"on_each_member's_sign": {"agree": 2, "disagree": 1}, "on_each_pair's_order": {"agree": 3, "disagree": 0}, "mean_difference": 0.143, "mean_absolute_difference_as_percent_of_the_mean_size": 14.9, "mean_absolute_difference_in_changes_between_members_as_percent_of_their_mean_size": 26.4}, "r²SCAN-D4 against ωB97M-V": {"on_each_member's_sign": {"agree": 2, "disagree": 1}, "on_each_pair's_order": {"agree": 3, "disagree": 0}, "mean_difference": 0.127, "mean_absolute_difference_as_percent_of_the_mean_size": 23.5, "mean_absolute_difference_in_changes_between_members_as_percent_of_their_mean_size": 37.1}, "B2GP-PLYP-D3(BJ) against ωB97M-V": {"on_each_member's_sign": {"agree": 3, "disagree": 0}, "on_each_pair's_order": {"agree": 3, "disagree": 0}, "mean_difference": 0.0667, "mean_absolute_difference_as_percent_of_the_mean_size": 8.3, "mean_absolute_difference_in_changes_between_members_as_percent_of_their_mean_size": 14.0}, "CCSD(T) against ωB97M-V": {"on_each_member's_sign": {"agree": 2, "disagree": 0}, "on_each_pair's_order": {"agree": 1, "disagree": 0}, "mean_difference": 0.03, "mean_absolute_difference_as_percent_of_the_mean_size": 8.3, "mean_absolute_difference_in_changes_between_members_as_percent_of_their_mean_size": 8.3}}}, {"quantity": "the threshold at 0 K of dissociative ionisation, in eV", "methods_and_checks": ["A threshold is the least energy that an electron has to bring for the parts at rest, with no barrier or resonance calculated, and a negative one means that the step gives out energy. Single points in PySCF, in a triple-zeta basis with diffuse functions (quadruple zeta for CCSD(T)), on ωB97X-D3(BJ) structures, with a shared spin–orbit shift and, unless the value is vertical, zero-point energy. A member may never have been made. Each ion has the lowest form that any start reached. Other isomers weren't searched for, and may lie lower. The check that follows covers only the members that are marked as within it. On 16 measured thresholds of dissociative ionisation (of halomethanes, three hydrides and three carbonyls), ωB97M-V is off by a mean of 0.25 eV (2.1%), which passes the limit of 3% that was set beforehand, as do its trends."], "members": [{"member": "e⁻ + Al(CF3) → Al⁺ + CF3 + 2 e⁻", "ωB97M-V": 8.87, "PBE0-D3(BJ)": 8.94, "r²SCAN-D4": 8.93, "B2GP-PLYP-D3(BJ)": 8.88, "CCSD(T)": 9.06}, {"member": "e⁻ + Al(CF3)2 → Al(CF3)⁺ + CF3 + 2 e⁻", "ωB97M-V": 10.15, "PBE0-D3(BJ)": 10.12, "r²SCAN-D4": 10.16, "B2GP-PLYP-D3(BJ)": 10.21, "CCSD(T)": 10.37}, {"member": "e⁻ + Al(CF3)3 → Al(CF3)2⁺ (rearranged) + CF3 + 2 e⁻", "note": "Al(CF3)2⁺ has 1 stretched or broken F–C bond (2.96 Å), 1 stretched or broken C–F bond (2.96 Å) and 2 new Al–F contacts at a bonding distance (1.63 Å). So this value isn't comparable with an intact ion's.", "ωB97M-V": 8.28, "PBE0-D3(BJ)": 8.41, "r²SCAN-D4": 8.15, "B2GP-PLYP-D3(BJ)": 8.06}], "agreement": {"margin": 0.05, "all methods": {"on_each_member's_sign": {"agree": 3, "disagree": 0}, "on_each_pair's_order": {"agree": 3, "disagree": 0}}, "PBE0-D3(BJ) against ωB97M-V": {"on_each_member's_sign": {"agree": 3, "disagree": 0}, "on_each_pair's_order": {"agree": 3, "disagree": 0}, "mean_difference": 0.0567, "mean_absolute_difference_as_percent_of_the_mean_size": 0.8, "mean_absolute_difference_in_changes_between_members_as_percent_of_their_mean_size": 8.6}, "r²SCAN-D4 against ωB97M-V": {"on_each_member's_sign": {"agree": 3, "disagree": 0}, "on_each_pair's_order": {"agree": 3, "disagree": 0}, "mean_difference": -0.02, "mean_absolute_difference_as_percent_of_the_mean_size": 0.7, "mean_absolute_difference_in_changes_between_members_as_percent_of_their_mean_size": 10.2}, "B2GP-PLYP-D3(BJ) against ωB97M-V": {"on_each_member's_sign": {"agree": 3, "disagree": 0}, "on_each_pair's_order": {"agree": 3, "disagree": 0}, "mean_difference": -0.05, "mean_absolute_difference_as_percent_of_the_mean_size": 1.1, "mean_absolute_difference_in_changes_between_members_as_percent_of_their_mean_size": 15.0}, "CCSD(T) against ωB97M-V": {"on_each_member's_sign": {"agree": 2, "disagree": 0}, "on_each_pair's_order": {"agree": 1, "disagree": 0}, "mean_difference": 0.205, "mean_absolute_difference_as_percent_of_the_mean_size": 2.2, "mean_absolute_difference_in_changes_between_members_as_percent_of_their_mean_size": 2.3}}}, {"quantity": "the threshold at 0 K of dissociative attachment, with the electron on what remains, in eV", "methods_and_checks": ["A threshold is the least energy that an electron has to bring for the parts at rest, with no barrier or resonance calculated, and a negative one means that the step gives out energy. Single points in PySCF, in a triple-zeta basis with diffuse functions (quadruple zeta for CCSD(T)), on ωB97X-D3(BJ) structures, with a shared spin–orbit shift and, unless the value is vertical, zero-point energy. A member may never have been made. Each ion has the lowest form that any start reached. Other isomers weren't searched for, and may lie lower. Thresholds of attachment aren't checked against measurements."], "members": [{"member": "e⁻ + Al(CF3) → Al⁻ + CF3", "ωB97M-V": 2.89, "PBE0-D3(BJ)": 2.35, "r²SCAN-D4": 2.19, "B2GP-PLYP-D3(BJ)": 2.7, "CCSD(T)": 2.66}, {"member": "e⁻ + Al(CF3)2 → Al(CF3)⁻ + CF3", "ωB97M-V": 1.02, "PBE0-D3(BJ)": 0.87, "r²SCAN-D4": 0.88, "B2GP-PLYP-D3(BJ)": 0.96, "CCSD(T)": 0.88}, {"member": "e⁻ + Al(CF3)3 → Al(CF3)2⁻ + CF3", "ωB97M-V": 0.61, "PBE0-D3(BJ)": 0.53, "r²SCAN-D4": 0.51, "B2GP-PLYP-D3(BJ)": 0.56}], "agreement": {"margin": 0.05, "all methods": {"on_each_member's_sign": {"agree": 3, "disagree": 0}, "on_each_pair's_order": {"agree": 3, "disagree": 0}}, "PBE0-D3(BJ) against ωB97M-V": {"on_each_member's_sign": {"agree": 3, "disagree": 0}, "on_each_pair's_order": {"agree": 3, "disagree": 0}, "mean_difference": -0.257, "mean_absolute_difference_as_percent_of_the_mean_size": 17.0, "mean_absolute_difference_in_changes_between_members_as_percent_of_their_mean_size": 20.2}, "r²SCAN-D4 against ωB97M-V": {"on_each_member's_sign": {"agree": 3, "disagree": 0}, "on_each_pair's_order": {"agree": 3, "disagree": 0}, "mean_difference": -0.313, "mean_absolute_difference_as_percent_of_the_mean_size": 20.8, "mean_absolute_difference_in_changes_between_members_as_percent_of_their_mean_size": 26.3}, "B2GP-PLYP-D3(BJ) against ωB97M-V": {"on_each_member's_sign": {"agree": 3, "disagree": 0}, "on_each_pair's_order": {"agree": 3, "disagree": 0}, "mean_difference": -0.1, "mean_absolute_difference_as_percent_of_the_mean_size": 6.6, "mean_absolute_difference_in_changes_between_members_as_percent_of_their_mean_size": 6.1}, "CCSD(T) against ωB97M-V": {"on_each_member's_sign": {"agree": 2, "disagree": 0}, "on_each_pair's_order": {"agree": 1, "disagree": 0}, "mean_difference": -0.185, "mean_absolute_difference_as_percent_of_the_mean_size": 9.5, "mean_absolute_difference_in_changes_between_members_as_percent_of_their_mean_size": 4.8}}}]}